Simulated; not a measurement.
{"step": "C2H2* → CHC* + H*", "face": "MnP-type RhSi(011)", "about": "Part of a network of reactions for the thermal atomic layer deposition of RhSi on itself. The slab was cut from the crystal at rev-vdW-DF2's lattice (a = 5.570, b = 3.107, c = 6.393 Å), and is 7.0 Å thick, with its lowest 50% of atoms held and Si outermost. In rev-vdW-DF2 it had the lowest surface energy of 38 endings of 9 low-index faces that aren't polar, each in its smallest cell, at chemical potentials midway between those of the film's equilibria with its two neighbouring solids. In rev-vdW-DF2's tests of this slab with Cl, CO and an adatom, a finer k-mesh than the energies' moved an energy of adsorption by up to 0.02 eV (1.2%), and more held layers by 0.05 eV (3.8%), where the percentages are of those energies' mean size. The film is taken to be this form of the crystal, though it may grow in another, or be amorphous.", "method": "Plane-wave PAW DFT in our DFT code. rev-vdW-DF2 made the structures and vibrations, from starts that learned potentials proposed, and r²SCAN+rVV10, optB88-vdW and RPBE are single points on those structures. optB88-vdW is close kin to rev-vdW-DF2, so their agreement shows little, and RPBE has no dispersion, so it binds large fragments too weakly. A star marks what is adsorbed. Each fragment is alone in its cell on a clean face, where a film that grows is crowded and rough. Energies are electronic, with no zero-point energy unless they say so. The slab is Rh48Si48, with its lowest 48 atoms held, in a cell of 1.58 nm² by 22.5 Å, with a dipole correction. Its k-mesh is 2×2 shifted for structures and 2×2 shifted for energies, which are extrapolated from a Gaussian smearing of 0.2 eV. Each energy had a search for lower electronic states. rev-vdW-DF2's also tested for a magnet, and the other methods have spin only where it found one. Wavenumbers are with the slab held still, so by the reduced mass the stretch of a bond to one of its atoms is too low, by up to about half where that atom is much the lighter. Reactants and products are each at their lowest found, and apart, from runs that aren't among those timed here. Free molecules and solids were relaxed in rev-vdW-DF2 too, in cells and meshes of their own, and each method has one cutoff for them and the slab. Atoms count as bonded within 1.22 times the sum of their covalent radii plus 0.1 Å, and hollows of different stacking aren't told apart.", "search": "The learned potential PET-MAD began 18 scans and 40 guesses with the bonds half made, and refined the lowest, which it also tried at 24 other places. Another learned potential climbed from 32 copies of the lowest tops. DFT tried 2 of the lowest paths, and a lower one may exist. Moves between sites and conformers are taken to be faster than the step. One calculator jumped between all these structures, which is the likely cause of any warning on its trajectory's energy.", "known_errors": ["Against 15 barriers of small molecules on Ru, Rh, Ir and NiAl, derived from measurements (three are those of functionals that match molecular beams, one of them RPBE), the mean absolute error was 0.41 eV (46% of the mean size) in rev-vdW-DF2, 0.50 (55%) in r²SCAN+rVV10, 0.35 (39%) in optB88-vdW and 0.16 (18%) in RPBE. On average rev-vdW-DF2 put the 7 from the gas 0.56 eV (77%) too low, the 5 splittings on the surface 0.29 eV (31%) too low and the 3 recombinations 0.28 eV (22%) too high. In rev-vdW-DF2, 29 differences between them of over 0.2 eV (0.87 on average) were 58% off, and 86% had the right sign. So rev-vdW-DF2 missed our pass mark (0.2 eV and 25%, with differences under 50% off and 85% right in sign). RPBE met it. Trends between faces are barely tested. No measured case had a halogen, a precursor or a large ligand, or was on Mo or a silicide.", "A random 162 steps were searched again on PET-MAD alone, about three times as hard and from another seed. In rev-vdW-DF2 its top was over 0.1 eV lower (about 14% of a typical barrier) in 24, and that much higher in 11. Only 10 of the lower ones were converged saddles that lead to the products, and those were at most 0.5 eV lower.", "As a test of the program alone, VASP made r²SCAN+rVV10 single points on the same structures for 1099 steps of smaller fragments without spin. Its barriers differed from our DFT code's by a mean 0.004 eV (0.6% of their mean size), and by at most 0.03."], "outcome": "The top is a saddle that was converged on DFT's forces, with a negative curvature along its mode. DFT relaxations from its two sides gave the structures before and after it. Those could stop at 0.05 eV/Å, so either may be a shelf and no true minimum.", "top_above_the_reactants_eV": {"rev-vdW-DF2": 1.28, "r²SCAN+rVV10": 1.28, "optB88-vdW": 1.38, "RPBE": 1.42, "range": "0.14 eV, 10% of their mean size (0.10 eV without RPBE)"}, "top_above_the_free_molecule_eV": {"rev-vdW-DF2": -0.91, "r²SCAN+rVV10": -1.12, "optB88-vdW": -0.75, "RPBE": -0.2, "range": "0.92 eV, 123% of their mean size (0.37 eV without RPBE)", "signs": "agree"}, "reaction_energy_eV": {"rev-vdW-DF2": 0.72, "r²SCAN+rVV10": 0.68, "optB88-vdW": 0.74, "RPBE": 0.77, "range": "0.09 eV, 12% of their mean size (0.06 eV without RPBE)", "signs": "agree"}, "rates": {"about": "By transition-state theory, at kT/h over the highest in free energy of the top and the two sides, with no tunnelling, diffusion or count of equivalent paths. Where two fragments meet, a constant is per site, and is to be multiplied by both coverages. The adsorbate's atoms vibrate harmonically on a rigid slab, with imaginary modes and those under 50 cm⁻¹ raised to that, which understates the entropy of what is loosely bound.", "°C": [200, 300, 400], "forward": {"rev-vdW-DF2_zero_point_change_to_the_top_eV": -0.15, "rev-vdW-DF2_prefactor_over_the_top_at_300_°C_per_s": "1.1e+13", "log10_rate_constant_per_s": {"rev-vdW-DF2": [1.0, 3.2, 4.7], "r²SCAN+rVV10": [0.9, 3.1, 4.6], "optB88-vdW": [-0.1, 2.2, 3.9], "RPBE": [-0.5, 1.9, 3.6], "range": [1.5, 1.3, 1.1], "range_without_RPBE": [1.1, 1.0, 0.8]}}, "backward": {"rev-vdW-DF2_zero_point_change_to_the_top_eV": -0.04, "rev-vdW-DF2_prefactor_over_the_top_at_300_°C_per_s": "8.2e+12", "log10_rate_constant_per_s": {"rev-vdW-DF2": [7.4, 8.4, 9.1], "r²SCAN+rVV10": [6.9, 8.0, 8.8], "optB88-vdW": [6.5, 7.7, 8.5], "RPBE": [6.4, 7.6, 8.4], "range": [1.0, 0.8, 0.7], "range_without_RPBE": [0.9, 0.7, 0.6]}}, "from_the_gas": {"about": "Of an ideal gas that is trapped at every collision, and then either leaves or takes this step, on 15 sites a nm².", "collisions_per_site_and_s_at_10_Pa": [16000.0, 14000.0, 13000.0], "log10_chance_per_collision": {"rev-vdW-DF2": [0.0, 0.0, 0.0], "r²SCAN+rVV10": [0.0, 0.0, 0.0], "optB88-vdW": [0.0, 0.0, 0.0], "RPBE": [-1.4, -1.8, -2.1], "range": [1.4, 1.8, 2.1], "range_without_RPBE": [0.0, 0.0, 0.0]}}}, "in_rev-vdW-DF2": {"apart": {"C2H2*": "C to 1 Rh and 1 Si (×2)", "CHC*": "C to 2 Rh and 1 Si; C to 1 Rh and 1 Si", "H*": "H to 1 Si"}, "along_the_path": {"before": {"eV_against_the_top_on_the_structures_mesh": -0.83, "parting_C3–H4_Å": 1.1, "bonded": "C to 1 Rh and 1 Si (×2)"}, "top": {"eV_against_the_top_on_the_structures_mesh": 0.0, "parting_C3–H4_Å": 1.6, "bonded": "C to 1 Rh and 1 Si; C to 2 Rh and 1 Si; H to 1 Rh"}, "after": {"eV_against_the_top_on_the_structures_mesh": -0.4, "parting_C3–H4_Å": 2.61, "bonded": "C to 1 Rh and 1 Si; C to 2 Rh and 1 Si; H to 2 Rh"}}, "at_the_top": {"bonds_to_the_slab_Å": {"C1–Si(s)": [1.86], "C1–Rh(s)": [2.27], "C3–Si(s)": [1.8], "C3–Rh(s)": [2.21, 2.25], "H4–Rh(s)": [1.63]}, "own_bonds_Å": {"C1–H2": 1.09, "C1–C3": 1.41}, "bader_charge_e": -1.6, "bader_charges_e": {"C1": -0.72, "H2": 0.08, "C3": -0.97, "H4": 0.01}, "work_function_eV": {"clean": 4.84, "with_it": 4.69}, "d_band_centre_of_the_bonded_atoms_when_clean_eV": -2.06, "largest_move_of_a_slab_atom_Å": 0.47, "wavenumbers_cm-1": "778i 235 344 432 552 585 661 749 1072 1265 1819 3067", "structure_Å": "C1 0.00 0.00 1.43; H2 0.51 -0.50 2.26; C3 -1.31 -0.29 1.02; H4 -2.15 1.06 0.83; Rh(s) 0.08 -1.09 -0.56; Si(s) 0.48 1.31 0.19; Rh(s) -1.87 0.90 -0.77; Si(s) -2.23 -1.68 0.33"}}, "notes": ["No barrier was sought between the gas and its adsorbed state."], "run_times": ["a search for a fragment's poses with the learned potential PET-MAD (100 atoms): 215 s on 16 vCPUs (AMD EPYC).", "a search for a step's saddles with the learned potential PET-MAD (100 atoms): 570 s on 16 vCPUs (Intel Xeon).", "rev-vdW-DF2 search for a saddle and its ends in our DFT code, with the learned potential PET-MAD choosing the steps (100 atoms): 625 s on 16 vCPUs (AMD EPYC).", "rev-vdW-DF2 relaxation of a slab in our DFT code (96 atoms): 34 s on 16 vCPUs (AMD EPYC).", "rev-vdW-DF2 single point on a slab in our DFT code, with a search for lower electronic states, 3 runs (96 to 100 atoms): 20 to 248 s each on 16 vCPUs (AMD EPYC).", "r²SCAN+rVV10 single point on a slab in our DFT code, with a search for lower electronic states, 2 runs (96 to 100 atoms): 98 to 183 s each on 16 vCPUs (AMD EPYC).", "optB88-vdW single point on a slab in our DFT code, with a search for lower electronic states, 2 runs (96 to 100 atoms): 34 to 37 s each on 16 vCPUs (AMD EPYC).", "RPBE single point on a slab in our DFT code, with a search for lower electronic states, 2 runs (96 to 100 atoms): 19 to 169 s each on 16 vCPUs (AMD EPYC, Intel Xeon).", "searches for saddles and their ends with a learned potential, and not DFT (100 atoms): 6 s on one shared H100.", "rev-vdW-DF2 force constants of an adsorbate by finite differences in our DFT code (100 atoms): 406 s on 16 vCPUs (AMD EPYC)."]}